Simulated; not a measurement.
{"material": "amorphous Zr₅₁Si₃₅Hf₁₄ oxide", "nominal_atomic_percent": {"Hf": 4.67, "O": 66.67, "Si": 11.67, "Zr": 17.0}, "how_its_cells_were_made": "The learned potential PET-MAD-S 1.6 cooled 6 melts of about 100 atoms (starting temperature 3700 to 4300 K) at 81 to 94 K/ps, with its pressure corrected to DFT's, to 45% of their starting temperature, and then to 300 K in a few ps. VASP, in r²SCAN+rVV10 without spin, then relaxed each glass's atoms and volume at 0 K. Springs kept the hot anions from pairing. So fast a quench leaves more disorder than a real glass has, and the composition may really crystallise or unmix.", "cell": "Number 2 of 6. One cell's values scatter about the glass's.", "atoms_in_the_cell": {"Hf": 4, "O": 66, "Si": 12, "Zr": 17}, "structure": {"method": "A learned potential's quench, last relaxed in r²SCAN+rVV10 by our DFT code.", "cubic_cell_side_angstrom": 10.846, "positions_angstrom": {"Hf": [[2.84, 2.04, 7.34], [9.79, 9.03, 9.46], [10.4, 6.14, 8.14], [2.21, 9.16, 7.42]], "O": [[5.2, 0.5, 4.3], [0.33, 9.83, 0.21], [9.88, 3.58, 5.34], [2.55, 1.52, 5.41], [0.65, 1.99, 6.93], [4.16, 3.57, 4.27], [0.68, 6.57, 3.39], [4.08, 5.03, 9.21], [0.62, 9.83, 8.6], [7.39, 10.33, 3.58], [10.61, 1.7, 9.68], [8.88, 5.31, 3.49], [9.02, 2.11, 7.68], [3.82, 9.88, 6.14], [3.07, 1.05, 2.83], [7.15, 6.9, 1.8], [1.71, 7.06, 0.98], [7.53, 0.54, 6.09], [4.21, 2.42, 0.82], [0.82, 0.18, 4.02], [2.64, 0.24, 8.3], [8.83, 10.33, 8.22], [4.33, 6.84, 1.94], [1.61, 5.46, 9.62], [9.35, 9.67, 5.23], [3.77, 7.61, 7.81], [3.02, 10.75, 0.48], [10.21, 4.08, 8.34], [0.92, 5.39, 6.72], [4.96, 1.72, 6.83], [2.74, 4.55, 1.35], [6.24, 3.76, 7.74], [2.24, 8.9, 3.04], [7.62, 7.36, 4.43], [1.7, 2.94, 8.87], [6.2, 5.35, 3.31], [6.74, 8.85, 6.46], [1.26, 7.43, 7.94], [9.84, 0.87, 1.38], [3.21, 4.13, 6.66], [8.71, 9.56, 0.17], [4.14, 2.39, 9.0], [4.87, 9.49, 2.56], [6.64, 2.54, 3.19], [3.75, 8.26, 10.33], [1.55, 3.99, 4.46], [10.6, 2.97, 2.93], [8.07, 5.26, 8.76], [5.19, 9.61, 8.66], [1.51, 9.31, 5.64], [10.42, 7.47, 5.39], [3.16, 5.96, 4.63], [0.07, 4.77, 0.64], [6.68, 1.0, 8.36], [9.21, 1.33, 4.33], [5.94, 7.08, 9.33], [7.31, 3.47, 5.39], [9.17, 7.74, 8.04], [9.08, 5.78, 6.43], [5.8, 4.85, 0.72], [6.15, 0.64, 1.57], [1.73, 2.03, 0.58], [10.47, 7.02, 10.1], [9.96, 9.23, 2.51], [6.41, 2.88, 9.96], [8.36, 3.19, 1.41]], "Si": [[8.15, 0.76, 7.66], [8.4, 0.01, 4.72], [0.74, 6.13, 0.05], [7.59, 6.29, 3.3], [3.07, 1.35, 1.3], [5.7, 2.36, 8.47], [9.84, 10.13, 1.2], [0.03, 2.61, 8.33], [5.92, 10.67, 2.95], [3.03, 4.41, 5.05], [5.74, 6.01, 1.86], [4.75, 8.12, 9.08]], "Zr": [[2.86, 10.59, 4.39], [6.26, 5.11, 9.48], [2.45, 5.98, 2.65], [2.65, 5.87, 7.86], [3.01, 3.75, 10.39], [8.49, 7.96, 6.11], [0.51, 2.03, 4.72], [3.42, 8.79, 1.37], [10.72, 5.48, 4.95], [5.59, 10.33, 6.88], [8.32, 4.02, 7.09], [0.3, 8.76, 4.02], [5.6, 2.48, 4.93], [1.38, 0.35, 9.95], [10.32, 2.79, 0.99], [8.55, 3.24, 3.63], [6.35, 2.54, 1.12]]}}, "density": {"method": "The volume that VASP's r²SCAN+rVV10 gave after the learned potential's quench.", "known_error": "It was 4% from the measured density (root mean square) in 45 oxide glasses and dense films.", "g_per_cm3": 4.76}, "thermal_conductivity": {"method": "Calculated by the harmonic theory of Allen and Feldman, in r²SCAN+rVV10 without spin, by our plane-wave PAW DFT code. That relaxed the cell's atoms again at its volume, to 0.003 eV/Å, and found its force constants by perturbation theory, at 500 eV and Γ. They were interpolated to 4×4×4 wavevectors, with the long-ranged forces of the Born charges. A mode's diffusivity sums its couplings to the others by the heat flux, and we gave that sum's delta function a Gaussian's standard deviation of 1.3 meV, which is four spacings of the lower half of the modes. The modes have Bose–Einstein statistics, and the structure is frozen at every temperature. Anharmonicity, the long free paths of sound waves, any electrons' heat and a film's interfaces are left out.", "known_error": "It usually reads low, and it failed its check on films. For about 55 bulk oxide glasses at room temperature, it gave a median 0.8 of the measured value, and 0.65 to 1.1 for eight in ten. About a quarter of those were measured as diffusivities, which we multiplied by our own heat capacities. For 19 oxide and nitride films the median was 0.8 too, but that range was 0.5 to 1.6, and it predicted the changes between one laboratory's films no better than assuming none. In–Zn and In–Ga–Zn oxides read 0.45 to 0.75, and no oxide of Hf or Zr could be checked. Other temperatures are nearly unchecked, and the cold values can be much lower still, as Si₃N₄'s was at 100 K.", "at_300_k_w_per_m_k": 0.774, "along_x_y_and_z_at_300_k_w_per_m_k": [0.729, 0.759, 0.833], "by_temperature_w_per_m_k": {"100 K": 0.376, "150 K": 0.527, "200 K": 0.636, "250 K": 0.716, "300 K": 0.774, "400 K": 0.85, "500 K": 0.894, "600 K": 0.922}}, "dielectric_response": {"method": "Perturbation theory in r²SCAN+rVV10 by our DFT code, on a shifted 2×2×2 mesh, with the ions' part from the harmonic modes at Γ. One soft mode can dominate that part in a cell.", "known_error": "These weren't themselves checked against measurements. In 356 oxide cells both constants were a median 2% above those of a method in VASP, whose static constant erred by about 25% against measured oxides. That one was 1.6 to 1.8 times too high for five of nine films with much La or Zr, and only 0.4 to 0.6 of the four highest measured constants, those of Nb₂O₅, SrTa₂O₆, LaLuO₃ and a bismuth borate.", "electronic_dielectric_constant": 3.67, "static_dielectric_constant": 14.0, "mean_born_charges_e": {"Hf": 4.75, "O": -2.21, "Si": 3.54, "Zr": 4.97}}, "run_times": ["r²SCAN+rVV10 relaxation, perturbation theory with a field and Allen–Feldman sums in our DFT code (99 atoms): 423 s on 16 vCPUs (AMD EPYC)."]}